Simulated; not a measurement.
{"material": "monolayer arsenene on W(100)", "family": "contacts to monolayer semiconductors", "design": {"channel": "arsenene", "contact": "W", "face": "(100)"}, "system": "monolayer arsenene on W(100)", "channel": "arsenene", "contact": "W", "contact_structure": "bcc", "contact_face": "(100)", "method": "One unstrained sheet on a slab of the contact, relaxed in r²SCAN+rVV10 by our DFT code, with 0.1 eV of Gaussian smearing, from a structure that the learned potential PET-MAD had chosen and relaxed. The free sheet's HSE06 band edges, with spin–orbit shifts from r²SCAN in VASP, are placed by the electrostatic potential at the sheet's innermost atoms. The values are the cells' weighted mean.", "check_against_measurements": {"summary": "Against published spectra of 18 monolayers on clean conductors (such as those of Bruix et al.), hole barriers were 0.20 eV off (root mean square, and 0.64 at worst), and the change from one channel to another 0.13 eV off, while three monolayer transistors' electron barriers (Xing et al. and Liu et al.) were 0.16 to 0.63 eV under the calculated ones. The change from one contact to another is much less sure: in those spectra it was 0.23 eV off, no better than predicting no change (0.20), and in devices, mostly of thicker flakes that were calculated as one sheet, it was 0.34 eV off against 0.42, a gain that rests on one laboratory's series, with only 5 of 14 large calculated changes measured at half their size or more. One more measured contact gave no result, as its relaxation didn't settle. A later comparison, with one spectrum each of MoSSe, WSSe, PtTe₂, phosphorene, arsenene and PbI₂ (such as that of Sakano et al.), was worse: their hole barriers were 0.38 eV off (0.73 for phosphorene), and a change of channel 0.41 eV, against 0.73 for predicting none. Beyond those, only the dichalcogenides of Mo and W, PtSe₂, InSe and GaSe were compared. The other properties, the metallic compounds and most of the other contacts weren't.", "properties": {"electron barrier": {"bar": "missed, with an error of 0.23 eV in a change of contact in spectra, against 0.20 for predicting no change, though it met the bar in devices and, over all the spectra, for a change of channel", "least_change_taken_as_resolved": "0.45 eV"}, "hole barrier": {"bar": "missed, with an error of 0.23 eV in a change of contact in spectra, against 0.20 for predicting no change, though it met the bar in devices and, over all the spectra, for a change of channel", "least_change_taken_as_resolved": "0.45 eV"}}, "failed": {"a barrier's change between two contacts, against spectra": "an error in a change of 0.23 eV, against a bar of 0.40 and 0.20 for predicting no change, though it beat that against devices"}}, "limits": "This is an ideal, clean and static contact to an undoped sheet, unlike a metal that is evaporated straight onto one. The free sheet's edges are moved rigidly, which leaves out the contact's screening of the gap and the mixing of their states. Barriers read from transistors can be far lower. Only pure Fe, Co and Ni have spin, and no charge density wave is looked for, though a contact's free top layer can relax into one. The sheet can shift one thin slab's work function by up to about 0.3 eV.", "caution": "Some of these results are doubtful; see the notes after them.", "definitions": "The electron barrier is the sheet's conduction edge less the Fermi level, and the hole barrier the Fermi level less its valence edge. The spacing is between the two facing planes of atoms. The work of separation parts the two without letting either relax.", "free_sheet": {"structure": "buckled honeycomb", "lattice_A": [3.559, 3.559], "ionisation_energy_eV": 5.683, "electron_affinity_eV": 3.578}, "values": {"electron_barrier_eV": 1.013, "hole_barrier_eV": 1.092, "work_function_of_slab_underside_eV": 4.226, "vacuum_level_change_on_adding_sheet_eV": 0.094, "rigid_work_of_separation_J_per_m2": 5.125, "spacing_between_outer_planes_A": 1.784}, "cells": [{"contact_thickness": "6 planes", "contact_strains": [0.0134, -0.0249], "area_A2": 98.75, "weight": 0.5, "values": {"electron_barrier_eV": 1.04, "hole_barrier_eV": 1.065, "work_function_of_slab_underside_eV": 4.23, "vacuum_level_change_on_adding_sheet_eV": 0.113, "rigid_work_of_separation_J_per_m2": 5.108, "spacing_between_outer_planes_A": 1.783}, "largest_force_eV_per_A": 0.035, "structure_from_learned_potential": {"cell_A": [[0.0, 6.165, 0.0], [-16.017, -3.083, 0.0], [0.0, 0.0, 25.672]], "symbols": ["As", "As", "As", "As", "As", "As", "As", "As", "As", "As", "As", "As", "As", "As", "As", "As", "As", "As", "W", "W", "W", "W", "W", "W", "W", "W", "W", "W", "W", "W", "W", "W", "W", "W", "W", "W", "W", "W", "W", "W", "W", "W", "W", "W", "W", "W", "W", "W", "W", "W", "W", "W", "W", "W", "W", "W", "W", "W", "W", "W", "W", "W", "W", "W", "W", "W", "W", "W", "W", "W", "W", "W", "W", "W", "W", "W", "W", "W"], "positions_A": [[-25.602, 1.815, 16.908], [-23.944, 1.62, 18.672], [-22.336, 2.008, 16.941], [-20.692, 1.565, 18.626], [-24.026, 4.598, 16.02], [-22.257, 5.818, 17.9], [-19.034, 1.759, 16.854], [-17.344, 1.239, 18.517], [-20.721, 4.594, 16.015], [-18.348, 5.313, 17.566], [-15.744, 1.408, 16.71], [-13.707, 2.219, 17.553], [-16.305, 4.495, 16.714], [-14.684, 4.316, 18.515], [-11.328, 1.467, 16.033], [-10.056, 2.484, 17.85], [-12.982, 4.823, 16.855], [-11.3, 4.523, 18.588], [-0.032, -0.056, 14.724], [-3.163, -0.016, 14.716], [-6.383, 0.019, 14.733], [-9.632, 0.011, 14.748], [-12.849, -0.032, 14.717], [0.034, 3.026, 14.722], [-3.08, 3.097, 14.909], [-6.374, 3.169, 14.919], [-9.661, 3.137, 14.926], [-12.925, 3.073, 14.905], [-1.573, 4.6, 13.221], [-4.762, 4.62, 13.265], [-8.008, -1.552, 13.248], [-11.25, -1.553, 13.268], [-14.442, -1.569, 13.221], [-1.622, 1.532, 13.235], [-4.804, 1.582, 13.241], [-8.01, 1.582, 13.257], [-11.215, 1.565, 13.224], [-14.392, 1.529, 13.235], [-3.204, 3.082, 11.617], [-6.407, 3.082, 11.617], [-9.61, 3.082, 11.617], [-12.814, 3.082, 11.617], [0.0, 6.165, 11.617], [-3.204, 0.0, 11.617], [-6.407, 0.0, 11.617], [-9.61, 0.0, 11.617], [-12.814, 0.0, 11.617], [0.0, 3.082, 11.617], [-4.805, 1.541, 10.075], [-8.009, 1.541, 10.075], [-11.212, 1.541, 10.075], [-14.416, 1.541, 10.075], [-1.602, 4.624, 10.075], [-4.805, 4.624, 10.075], [-8.009, 4.624, 10.075], [-11.212, -1.541, 10.075], [-14.416, -1.541, 10.075], [-1.602, 1.541, 10.075], [-6.407, 0.0, 8.407], [-9.61, 0.0, 8.407], [-12.814, 0.0, 8.407], [0.0, 3.082, 8.407], [-3.204, 3.082, 8.407], [-6.407, 3.082, 8.407], [-9.61, 3.082, 8.407], [-12.814, 3.082, 8.407], [0.0, 0.0, 8.407], [-3.204, 0.0, 8.407], [-8.009, 4.624, 7.0], [-11.212, -1.541, 7.0], [-14.416, -1.541, 7.0], [-1.602, 1.541, 7.0], [-4.805, 1.541, 7.0], [-8.009, 1.541, 7.0], [-11.212, 1.541, 7.0], [-14.416, 1.541, 7.0], [-1.602, 4.624, 7.0], [-4.805, 4.624, 7.0]]}, "structure_after_dft": {"cell_A": [[0.0, 6.165, 0.0], [-16.017, -3.083, 0.0], [0.0, 0.0, 25.672]], "symbols": ["As", "As", "As", "As", "As", "As", "As", "As", "As", "As", "As", "As", "As", "As", "As", "As", "As", "As", "W", "W", "W", "W", "W", "W", "W", "W", "W", "W", "W", "W", "W", "W", "W", "W", "W", "W", "W", "W", "W", "W", "W", "W", "W", "W", "W", "W", "W", "W", "W", "W", "W", "W", "W", "W", "W", "W", "W", "W", "W", "W", "W", "W", "W", "W", "W", "W", "W", "W", "W", "W", "W", "W", "W", "W", "W", "W", "W", "W"], "positions_A": [[-25.569, 1.754, 16.876], [-23.934, 1.634, 18.667], [-22.316, 2.067, 16.95], [-20.677, 1.669, 18.624], [-24.026, 4.607, 16.118], [-22.335, 5.913, 17.908], [-19.004, 1.863, 16.88], [-17.27, 1.312, 18.489], [-20.736, 4.619, 15.966], [-18.379, 5.421, 17.505], [-15.685, 1.447, 16.66], [-13.649, 2.293, 17.525], [-16.327, 4.53, 16.671], [-14.709, 4.384, 18.478], [-11.292, 1.488, 16.015], [-10.164, 2.457, 17.954], [-12.98, 4.872, 16.836], [-11.284, 4.592, 18.564], [-0.043, -0.046, 14.696], [-3.194, -0.025, 14.697], [-6.42, 0.024, 14.726], [-9.61, 0.012, 14.747], [-12.819, -0.014, 14.696], [0.052, 3.032, 14.696], [-3.11, 3.135, 14.871], [-6.416, 3.152, 14.847], [-9.613, 3.103, 14.871], [-12.862, 3.077, 14.85], [-1.591, 4.597, 13.216], [-4.78, 4.621, 13.241], [-8.004, -1.556, 13.229], [-11.237, -1.555, 13.244], [-14.432, -1.569, 13.222], [-1.635, 1.531, 13.244], [-4.815, 1.574, 13.232], [-8.01, 1.567, 13.247], [-11.205, 1.555, 13.214], [-14.386, 1.528, 13.239], [-3.204, 3.082, 11.612], [-6.407, 3.082, 11.612], [-9.61, 3.082, 11.612], [-12.814, 3.082, 11.612], [0.0, 6.165, 11.612], [-3.204, 0.0, 11.612], [-6.407, 0.0, 11.612], [-9.61, 0.0, 11.612], [-12.814, 0.0, 11.612], [0.0, 3.082, 11.612], [-4.805, 1.541, 10.074], [-8.009, 1.541, 10.074], [-11.212, 1.541, 10.074], [-14.416, 1.541, 10.074], [-1.602, 4.624, 10.074], [-4.805, 4.624, 10.074], [-8.009, 4.624, 10.074], [-11.212, -1.541, 10.074], [-14.416, -1.541, 10.074], [-1.602, 1.541, 10.074], [-6.407, 0.0, 8.432], [-9.61, 0.0, 8.432], [-12.814, 0.0, 8.432], [0.0, 3.082, 8.432], [-3.204, 3.082, 8.432], [-6.407, 3.082, 8.432], [-9.61, 3.082, 8.432], [-12.814, 3.082, 8.432], [0.0, 0.0, 8.432], [-3.204, 0.0, 8.432], [-8.009, 4.624, 7.024], [-11.212, -1.541, 7.024], [-14.416, -1.541, 7.024], [-1.602, 1.541, 7.024], [-4.805, 1.541, 7.024], [-8.009, 1.541, 7.024], [-11.212, 1.541, 7.024], [-14.416, 1.541, 7.024], [-1.602, 4.624, 7.024], [-4.805, 4.624, 7.024]]}}, {"contact_thickness": "7 planes", "contact_strains": [0.0134, -0.0249], "area_A2": 98.75, "weight": 0.5, "values": {"electron_barrier_eV": 0.986, "hole_barrier_eV": 1.119, "work_function_of_slab_underside_eV": 4.222, "vacuum_level_change_on_adding_sheet_eV": 0.075, "rigid_work_of_separation_J_per_m2": 5.142, "spacing_between_outer_planes_A": 1.786}, "largest_force_eV_per_A": 0.022, "structure_from_learned_potential": {"cell_A": [[0.0, 6.165, 0.0], [-16.017, -3.083, 0.0], [0.0, 0.0, 27.265]], "symbols": ["As", "As", "As", "As", "As", "As", "As", "As", "As", "As", "As", "As", "As", "As", "As", "As", "As", "As", "W", "W", "W", "W", "W", "W", "W", "W", "W", "W", "W", "W", "W", "W", "W", "W", "W", "W", "W", "W", "W", "W", "W", "W", "W", "W", "W", "W", "W", "W", "W", "W", "W", "W", "W", "W", "W", "W", "W", "W", "W", "W", "W", "W", "W", "W", "W", "W", "W", "W", "W", "W", "W", "W", "W", "W", "W", "W", "W", "W", "W", "W", "W", "W", "W", "W", "W", "W", "W", "W"], "positions_A": [[-25.602, 1.814, 18.499], [-23.944, 1.618, 20.265], [-22.337, 2.006, 18.532], [-20.694, 1.564, 20.219], [-24.025, 4.601, 17.609], [-22.255, 5.815, 19.493], [-19.035, 1.758, 18.448], [-17.346, 1.235, 20.114], [-20.72, 4.597, 17.605], [-18.348, 5.308, 19.16], [-15.746, 1.406, 18.307], [-13.707, 2.216, 19.148], [-16.302, 4.493, 18.31], [-14.682, 4.314, 20.112], [-11.329, 1.469, 17.624], [-10.058, 2.48, 19.443], [-12.98, 4.822, 18.45], [-11.297, 4.522, 20.182], [-0.032, -0.059, 16.323], [-3.158, -0.016, 16.314], [-6.381, 0.02, 16.33], [-9.634, 0.012, 16.346], [-12.854, -0.031, 16.316], [0.033, 3.024, 16.321], [-3.072, 3.099, 16.51], [-6.372, 3.173, 16.519], [-9.664, 3.139, 16.525], [-12.93, 3.074, 16.506], [-1.574, 4.601, 14.802], [-4.762, 4.621, 14.847], [-8.007, -1.55, 14.829], [-11.25, -1.551, 14.85], [-14.441, -1.568, 14.803], [-1.62, 1.533, 14.816], [-4.802, 1.583, 14.825], [-8.01, 1.583, 14.84], [-11.216, 1.566, 14.807], [-14.394, 1.529, 14.816], [-3.204, 3.082, 13.23], [-6.407, 3.082, 13.23], [-9.61, 3.082, 13.23], [-12.814, 3.082, 13.23], [0.0, 6.165, 13.23], [-3.204, 0.0, 13.23], [-6.407, 0.0, 13.23], [-9.61, 0.0, 13.23], [-12.814, 0.0, 13.23], [0.0, 3.082, 13.23], [-4.805, 1.541, 11.631], [-8.009, 1.541, 11.631], [-11.212, 1.541, 11.631], [-14.416, 1.541, 11.631], [-1.602, 4.624, 11.631], [-4.805, 4.624, 11.631], [-8.009, 4.624, 11.631], [-11.212, -1.541, 11.631], [-14.416, -1.541, 11.631], [-1.602, 1.541, 11.631], [-6.407, 0.0, 10.07], [-9.61, 0.0, 10.07], [-12.814, 0.0, 10.07], [0.0, 3.082, 10.07], [-3.204, 3.082, 10.07], [-6.407, 3.082, 10.07], [-9.61, 3.082, 10.07], [-12.814, 3.082, 10.07], [0.0, 0.0, 10.07], [-3.204, 0.0, 10.07], [-8.009, 4.624, 8.414], [-11.212, -1.541, 8.414], [-14.416, -1.541, 8.414], [-1.602, 1.541, 8.414], [-4.805, 1.541, 8.414], [-8.009, 1.541, 8.414], [-11.212, 1.541, 8.414], [-14.416, 1.541, 8.414], [-1.602, 4.624, 8.414], [-4.805, 4.624, 8.414], [-9.61, 3.082, 7.0], [-12.814, 3.082, 7.0], [0.0, 6.165, 7.0], [-3.204, 0.0, 7.0], [-6.407, 0.0, 7.0], [-9.61, 0.0, 7.0], [-12.814, 0.0, 7.0], [0.0, 3.082, 7.0], [-3.204, 3.082, 7.0], [-6.407, 3.082, 7.0]]}, "structure_after_dft": {"cell_A": [[0.0, 6.165, 0.0], [-16.017, -3.083, 0.0], [0.0, 0.0, 27.265]], "symbols": ["As", "As", "As", "As", "As", "As", "As", "As", "As", "As", "As", "As", "As", "As", "As", "As", "As", "As", "W", "W", "W", "W", "W", "W", "W", "W", "W", "W", "W", "W", "W", "W", "W", "W", "W", "W", "W", "W", "W", "W", "W", "W", "W", "W", "W", "W", "W", "W", "W", "W", "W", "W", "W", "W", "W", "W", "W", "W", "W", "W", "W", "W", "W", "W", "W", "W", "W", "W", "W", "W", "W", "W", "W", "W", "W", "W", "W", "W", "W", "W", "W", "W", "W", "W", "W", "W", "W", "W"], "positions_A": [[-25.568, 1.754, 18.479], [-23.932, 1.612, 20.266], [-22.32, 2.064, 18.546], [-20.672, 1.662, 20.209], [-24.03, 4.61, 17.726], [-22.325, 5.893, 19.49], [-18.99, 1.885, 18.477], [-17.261, 1.314, 20.086], [-20.732, 4.617, 17.551], [-18.386, 5.44, 19.084], [-15.668, 1.43, 18.26], [-13.64, 2.308, 19.108], [-16.342, 4.511, 18.272], [-14.714, 4.386, 20.074], [-11.289, 1.492, 17.606], [-10.165, 2.45, 19.564], [-12.983, 4.885, 18.435], [-11.286, 4.588, 20.16], [-0.043, -0.052, 16.294], [-3.183, -0.027, 16.291], [-6.432, 0.02, 16.327], [-9.605, 0.01, 16.347], [-12.828, -0.012, 16.293], [0.053, 3.027, 16.296], [-3.111, 3.14, 16.453], [-6.42, 3.152, 16.446], [-9.612, 3.103, 16.458], [-12.859, 3.08, 16.44], [-1.587, 4.601, 14.794], [-4.782, 4.625, 14.82], [-8.002, -1.549, 14.806], [-11.236, -1.55, 14.824], [-14.437, -1.567, 14.802], [-1.634, 1.534, 14.825], [-4.814, 1.573, 14.816], [-8.013, 1.569, 14.833], [-11.207, 1.556, 14.797], [-14.387, 1.53, 14.82], [-3.204, 3.082, 13.213], [-6.407, 3.082, 13.213], [-9.61, 3.082, 13.213], [-12.814, 3.082, 13.213], [0.0, 6.165, 13.213], [-3.204, 0.0, 13.213], [-6.407, 0.0, 13.213], [-9.61, 0.0, 13.213], [-12.814, 0.0, 13.213], [0.0, 3.082, 13.213], [-4.805, 1.541, 11.642], [-8.009, 1.541, 11.642], [-11.212, 1.541, 11.642], [-14.416, 1.541, 11.642], [-1.602, 4.624, 11.642], [-4.805, 4.624, 11.642], [-8.009, 4.624, 11.642], [-11.212, -1.541, 11.642], [-14.416, -1.541, 11.642], [-1.602, 1.541, 11.642], [-6.407, 0.0, 10.066], [-9.61, 0.0, 10.066], [-12.814, 0.0, 10.066], [0.0, 3.082, 10.066], [-3.204, 3.082, 10.066], [-6.407, 3.082, 10.066], [-9.61, 3.082, 10.066], [-12.814, 3.082, 10.066], [0.0, 0.0, 10.066], [-3.204, 0.0, 10.066], [-8.009, 4.624, 8.444], [-11.212, -1.541, 8.444], [-14.416, -1.541, 8.444], [-1.602, 1.541, 8.444], [-4.805, 1.541, 8.444], [-8.009, 1.541, 8.444], [-11.212, 1.541, 8.444], [-14.416, 1.541, 8.444], [-1.602, 4.624, 8.444], [-4.805, 4.624, 8.444], [-9.61, 3.082, 7.032], [-12.814, 3.082, 7.032], [0.0, 6.165, 7.032], [-3.204, 0.0, 7.032], [-6.407, 0.0, 7.032], [-9.61, 0.0, 7.032], [-12.814, 0.0, 7.032], [0.0, 3.082, 7.032], [-3.204, 3.082, 7.032], [-6.407, 3.082, 7.032]]}}], "notes_on_the_results": {"notes": ["in the first cell, the atoms of the sheet's lowest plane lie from 1.20 to 2.18 Å over the contact's top plane, and the barriers are means over places that differ by up to 0.45 eV", "in the second cell, the atoms of the sheet's lowest plane lie from 1.19 to 2.18 Å over the contact's top plane, and the barriers are means over places that differ by up to 0.42 eV", "a bond in the sheet has changed by over 10%, so the barriers only say where the free sheet's edges would lie"]}, "run_times": ["starting structure from the learned potential PET-MAD, 2 runs (78 to 88 atoms): 70 to 73 s each on 16 vCPUs (AMD EPYC, Intel Xeon).", "r²SCAN+rVV10 relaxation in our DFT code, 2 runs (78 to 88 atoms): 622 to 849 s each on 16 vCPUs (AMD EPYC).", "r²SCAN+rVV10 single point in our DFT code, 2 runs (78 to 88 atoms): 143 to 147 s each on 60 vCPUs (AMD EPYC).", "r²SCAN+rVV10 single points on the whole and its two parts in our DFT code, 2 runs (78 to 88 atoms): 342 to 426 s each on 16 vCPUs (AMD EPYC)."]}